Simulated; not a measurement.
{"formula": "HfZr2InB", "space_group": "P4/mmm", "property": "relaxed structure and formation energy", "method": {"name": "r²SCAN", "program": "dft", "known_error": "On alloys and other crystals with few anions or none in our tests, it missed measured formation enthalpies by 0.05 eV per atom and volumes by 1.5% on average. Its competing phases and elements may have used any of our builds. Put on one zero, their energies agreed within 0.13 meV per atom in nine of ten, but about one magnetic run in fifty ended in another state."}, "notes": ["A learned potential took the relaxation's first steps, and DFT finished it. No distortion of lower symmetry was looked for, except any that an order of spins or orbitals brings, so the crystal may be unstable against one.", "The values with spin–orbit coupling rest on a further run, with no atom moved. All the others leave it out.", "The hull is built from a list of measured and predicted phases of these elements, in the same method. Most of those were relaxed by a learned potential and then loosely by DFT, which in a few left the potential's cell as it was.", "In our tests the cohesive energies of 22 transition metals missed by 0.4 eV per atom on average, and a compound carries its elements' errors in proportion.", "The states at the Fermi level are averaged over about 0.1 eV.", "Our list of phases has no other structure of this formula, so none was compared."], "structure": {"cell": {"a": 4.653, "c": 4.595}, "sites": [["Hf", "1a", 0, 0, 0], ["Zr", "2e", 0, 0.5, 0.5], ["In", "1c", 0.5, 0.5, 0], ["B", "1b", 0, 0, 0.5]], "relaxed_in": "r²SCAN", "before_relaxation": {"source": "a calculated one from the Alexandria database", "space_group": "P4/mmm", "cell": {"a": 4.669, "c": 4.612}, "sites": [["Hf", "1a", 0, 0, 0], ["Zr", "2e", 0, 0.5, 0.5], ["In", "1c", 0.5, 0.5, 0], ["B", "1b", 0, 0, 0.5]]}}, "values": {"formation_energy_eV_per_atom": -0.486, "energy_above_hull_meV_per_atom": 45, "cohesive_energy_eV_per_atom": 5.75, "band_gap_eV": 0.0, "states_at_fermi_level_per_eV_per_atom": 0.51, "unenhanced_sommerfeld_coefficient_mJ_per_K2_per_mol_of_atoms": 1.21, "density_g_per_cm3": 8.12, "volume_Å3_per_atom": 19.9, "magnetic_order": "none", "formation_energy_with_spin_orbit_eV_per_atom": -0.488, "band_gap_with_spin_orbit_eV": 0.0, "states_at_fermi_level_with_spin_orbit_per_eV_per_atom": 0.52, "dimensions_of_bonding": 3, "is_polar": false, "nearest_neighbours_Å": {"Hf–B": 2.3, "Zr–B": 2.33, "Zr–In": 3.27}, "neighbours": {"Hf": "2 B at 2.30 Å (180° apart), 8 Zr at 3.27 Å and 4 In at 3.29 Å", "Zr": "2 B at 2.33 Å (180° apart), 4 Hf at 3.27 Å, 4 In at 3.27 Å and 4 Zr at 3.29 Å", "In": "8 Zr at 3.27 Å and 4 Hf at 3.29 Å [cuboctahedron]", "B": "2 Hf at 2.30 Å and 4 Zr at 2.33 Å [BHf₂Zr₄ octahedron]"}, "lowest_mixture_of_other_formulas": [{"formula": "Zr5In3", "space_group": "I4/mcm", "share_of_atoms": 0.4, "formation_energy_eV_per_atom": -0.375, "structure_is_by_analogy": true}, {"formula": "HfB2", "space_group": "P6/mmm", "share_of_atoms": 0.3, "formation_energy_eV_per_atom": -1.07, "structure_is_from": "the Materials Project"}, {"formula": "Zr3In", "space_group": "Pm-3m", "share_of_atoms": 0.2, "formation_energy_eV_per_atom": -0.298, "structure_is_from": "the Materials Project"}, {"formula": "Hf", "share_of_atoms": 0.1}], "energy_above_that_mixture_meV_per_atom": 45}, "notes_on_the_results": {"notes": ["The formation energy is relative to hcp Hf, ω-Zr (lower in r²SCAN than its usual form), tetragonal In and α-rhombohedral B.", "No lower state came from starting with parallel or opposed spins. The first, coarse run had moments, which died in the relaxation."]}, "run_times": {"relaxation_and_ground_state": ["The learned potential PET-MAD, first guess at the structure, which DFT may not use (5 atoms): 9 s on 4 vCPUs (AMD EPYC).", "r²SCAN single point, 13 runs: from 7 s (5 atoms, 392 k-points, light settings) to 38 s (10 atoms, 192 k-points, spin-polarised, light settings) on 4 vCPUs (Intel Xeon), summing to 4.0 min.", "r²SCAN relaxation, 2 runs (5 atoms, 360 k-points, spin-polarised, 5 steps): 25 to 31 s each on 4 vCPUs (Intel Xeon).", "r²SCAN single point with band energies (5 atoms, 432 k-points, bands at 209 k-points): 26 s on 4 vCPUs (Intel Xeon).", "r²SCAN single point with density of states (5 atoms, 250 k-points, 2,000-point k-mesh for the density of states): 29 s on 4 vCPUs (Intel Xeon).", "r²SCAN+SOC single point with density of states (5 atoms, 250 k-points, 2,000-point k-mesh for the density of states): 14 s on 16 vCPUs (Intel Xeon).", "Together these used 28 vCPU-minutes."]}}